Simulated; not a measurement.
{"formula": "Ba4RhAu", "space_group": "P2_1/c", "property": "Bader charges", "method": {"name": "r²SCAN, with Bader's analysis of the density", "program": "our DFT code", "known_error": "In our tests on over 100 crystals, our DFT code's and VASP's mean charges of an element differed by 0.01 e in the median, and by about 0.3 e at most, in perchlorates, where our DFT code's match a calculation with all the electrons."}, "notes": ["Sites are numbered by element in the order of the structure's list, and are given only where an element's atoms differ by 0.05 e or more.", "A Bader charge is not an oxidation state: in a salt it's usually smaller, and in an alloy it also counts how the atoms share the space.", "Our own script averages the atoms' charges, and gives any maximum of the density on a bond between two like atoms of a non-metal or metalloid to those atoms.", "Electrons between the atoms, as in an electride, count as an atom's unless the density has a maximum there.", "The values leave out spin–orbit coupling."], "values": {"mean_charges_e": {"Ba": 0.9, "Rh": -1.99, "Au": -1.6}, "charges_of_unlike_sites_e": {"Ba1": 0.93, "Ba2": 0.87}, "mean_basin_volumes_Å3": {"Ba": 42.2, "Rh": 48.1, "Au": 52.0}}, "structure": {"cell": {"a": 8.868, "b": 7.575, "c": 8.877, "beta": 115.7}, "sites": [["Ba", "4e", 0.139, 0.2176, 0.3352], ["Ba", "4e", 0.3325, 0.6854, 0.6338], ["Rh", "2a", 0, 0, 0], ["Au", "2d", 0.5, 0, 0.5]], "relaxed_in": "r²SCAN", "starting_structure": "a calculated one from the Alexandria database"}, "ground_state": {"method": "r²SCAN", "program": "our DFT code", "energy_above_hull_meV_per_atom": 0, "magnetic_order": "none"}, "run_times": {"this_property": ["Our DFT code, r²SCAN single point with Bader charges (12 atoms, 160 k-points): 21 s on 16 vCPUs (AMD EPYC)."]}}